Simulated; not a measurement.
{"formula": "Bi", "space_group": "Pm-3m", "property": "lattice thermal conductivity", "of": {"temperature_K": 300}, "method": {"name": "harmonic phonons by finite displacements in r²SCAN+rVV10", "program": "Our DFT code for the forces and phonopy 4.13 for the interpolation, with our own scripts for the force constants and sums", "known_error": "In our tests of r²SCAN, 11 of 136 crystals with a measured structure had an imaginary mode, and in 7 crystals whose lowest mode was at 20i to 73i cm⁻¹, VASP's lay within 9 cm⁻¹ of it."}, "notes": ["r²SCAN can invent an imaginary mode in a magnetic metal: in our test it gave a stable ferromagnet (hcp Co) a large one, in two programs.", "The k-points can move a metal's low modes far: in our tests a denser mesh raised one by half in one metal, and made a large imaginary one real in another.", "The spectrum is that of this magnetic state, and weak moments that the real metal lacks could hide an instability.", "The vibrations are calculated without spin–orbit coupling, which can shift them with such heavy atoms.", "The remaining notes are on the crystal's structure and ground state.", "A measured crystal that otherwise matches it is reported with a distortion to a lower symmetry, which the calculated one lacks.", "Without spin–orbit coupling, the gap in r²SCAN+rVV10 of a compound of Pb, Bi or Po can be far wider than the real one, as it is in PbTe and Bi₂Te₃.", "r²SCAN+rVV10 can choose the wrong magnetic order, or give one to a crystal that really has none."], "caution": "Some of these results are doubtful; see the notes after them.", "structure": {"cell": {"a": 3.241}, "sites": [["Bi", "1a", 0, 0, 0]], "relaxed_in": "r²SCAN+rVV10", "starting_structure": "a calculated one from the Materials Project"}, "values": {"conductivity_W_per_m_K": null}, "ground_state": {"method": "r²SCAN+rVV10", "program": "our DFT code", "energy_above_hull_meV_per_atom": 48, "magnetic_order": "antiferromagnetic"}, "notes_on_the_results": {"notes": ["No conductivity was calculated, since the Boltzmann equation needs every phonon to be real.", "With so small a gap the electrons are smeared by 0.15 eV, as a metal's are, which can put some of them across it.", "There are imaginary modes at 1 of the 6 wavevectors that were calculated. The lowest calculated mode is 96i cm⁻¹ at R. So the crystal, as calculated, would distort at 0 K, unless zero-point motion prevents it. Heat can make such a structure stable, which harmonic phonons can't show.", "The remaining notes are on the crystal's structure and ground state.", "The crystal's relaxation began in space group P2_1/m with 4 atoms in the primitive cell, and ended within 0.03 Å of the higher symmetry of space group Pm-3m.", "Another structure of this formula, a measured one (COD 9009658) in space group R-3m, lies 48 meV per atom below the crystal."]}, "run_times": {"this_property": ["Our DFT code, r²SCAN+rVV10 single point, 3 runs (2 atoms, 3,456 k-points, spin-polarised): 7 to 11 s each on 4 vCPUs (AMD EPYC), summing to 26 s.", "Our DFT code, r²SCAN+rVV10 single point, 7 runs (spin-polarised): from 13 s (4 atoms, 1,728 k-points) to 75 s (8 atoms, 864 k-points) on 16 vCPUs (AMD EPYC), summing to 3.6 min.", "phonopy, phonon spectrum and thermal properties from given force constants (1 atom): 2 s on 4 vCPUs (AMD EPYC).", "phonopy, phonon density of states from given force constants (1 atom): 2 s on 4 vCPUs (AMD EPYC).", "Together these used 60 vCPU-minutes."]}}